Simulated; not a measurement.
{"formula": "Ba3InBi3", "space_group": "Cmce", "property": "relaxed structure and formation energy", "method": {"name": "r²SCAN+rVV10", "program": "dft"}, "notes": ["A learned potential took the relaxation's first steps, and DFT finished it. No distortion of lower symmetry was looked for, except any that an order of spins or orbitals brings, so the crystal may be unstable against one.", "The values with spin–orbit coupling rest on a further run, with no atom moved. All the others leave it out.", "The hull is built from a list of measured and predicted phases of these elements, in the same method. Most of those were relaxed by a learned potential and then loosely by DFT, which in a few left the potential's cell as it was.", "Without spin–orbit coupling, which lowers free atoms of Tl, Pb, Bi and Po, the cohesive energy is too high.", "A label such as Ba1 counts that element's sites, in the structure's order.", "The formation energy is relative to bcc Ba, fcc In and rhombohedral Bi.", "Its band edges weren't searched for again with spin–orbit coupling, so its gap with that may be too wide. Its two gaps alone don't show whether spin–orbit coupling has inverted the bands.", "Without spin–orbit coupling, the gap in r²SCAN+rVV10 of a compound of Pb, Bi or Po can be far wider than the real one, as it is in PbTe and Bi₂Te₃.", "With spin–orbit coupling a gap in r²SCAN+rVV10 is usually too narrow, unless the bands are inverted, so it needn't be nearer the real one than the gap without."], "caution": "Some of these results are doubtful; see the notes after them.", "values": {"formation_energy_eV_per_atom": -0.992, "energy_above_hull_meV_per_atom": 5, "cohesive_energy_eV_per_atom": 3.42, "band_gap_eV": 0.27, "gap_is_direct": true, "least_direct_gap_eV": 0.27, "density_g_per_cm3": 6.53, "volume_Å3_per_atom": 41.91, "magnetic_order": "none", "formation_energy_with_spin_orbit_eV_per_atom": -0.985, "band_gap_with_spin_orbit_eV": 0.1, "least_direct_gap_with_spin_orbit_eV": 0.1, "dimensions_of_bonding": 3, "is_polar": false, "nearest_neighbours_Å": {"In–Bi": 2.93, "Ba–In": 3.47, "Ba–Bi": 3.57}, "neighbours": {"Ba1": "6 Bi at 3.57 to 3.88 Å and 2 In at 3.61 Å", "Ba2": "1 In at 3.47 Å and 6 Bi at 3.57 to 3.89 Å", "In": "4 Bi (2 at 2.93 and 2 at 2.97 Å) and 4 Ba (2 at 3.47 and 2 at 3.61 Å)", "Bi1": "2 In at 2.97 Å (80° apart) and 6 Ba at 3.57 to 3.89 Å", "Bi2": "1 In at 2.93 Å and 6 Ba at 3.57 to 3.83 Å"}, "shortest_distances_of_other_pairs_Å": {"In–In": 3.83}, "lowest_mixture_of_other_formulas": [{"formula": "Ba5In2Bi6", "space_group": "Pbam", "share_of_atoms": 0.619, "formation_energy_eV_per_atom": -0.927, "structure_is_by_analogy": true}, {"formula": "Ba5Bi4", "space_group": "Cmce", "share_of_atoms": 0.321, "formation_energy_eV_per_atom": -1.187, "structure_is_by_analogy": true}, {"formula": "BaIn4", "space_group": "I4/mmm", "share_of_atoms": 0.059, "formation_energy_eV_per_atom": -0.516, "structure_is_from": "the Materials Project"}], "energy_above_that_mixture_meV_per_atom": -6}, "structure": {"cell": {"a": 21.884, "b": 7.394, "c": 14.504}, "sites": [["Ba", "8f", 0, 0.195, 0.1431], ["Ba", "16g", 0.1749, 0.2007, 0.8719], ["In", "8d", 0.4126, 0, 0], ["Bi", "8f", 0, 0.2164, 0.3893], ["Bi", "16g", 0.1622, 0.2173, 0.6256]], "relaxed_in": "r²SCAN+rVV10", "before_relaxation": {"source": "a calculated one from the Alexandria database", "space_group": "Cmce", "cell": {"a": 22.215, "b": 7.498, "c": 14.68}, "sites": [["Ba", "8f", 0, 0.1949, 0.1421], ["Ba", "16g", 0.1755, 0.2007, 0.8725], ["In", "8d", 0.4124, 0, 0], ["Bi", "8f", 0, 0.2155, 0.3884], ["Bi", "16g", 0.1622, 0.2188, 0.6264]]}}, "notes_on_the_results": {"notes": ["With a gap as narrow as this crystal's, r²SCAN+rVV10 can put the wrong valley lowest, as it does in Ge.", "The crystal lies 5 meV per atom above another structure of this formula, one built by analogy with a form of Ba₃InAs₃, in space group Pnma. That structure has a formation energy of −0.997 eV per atom and 40.7 Å³ per atom, and is listed with 28 atoms in its primitive cell. On its own mesh of k-points, that structure's gap is 0.1 eV in r²SCAN+rVV10 (a full calculation, which looks between those k-points, may find it up to 1 eV narrower, or closed).", "No moments survive from a start with parallel spins.", "The band gap is direct, at Γ."], "on_the_method": {"known_error": "On compounds with a large volume per atom in our tests, it missed measured formation enthalpies by 0.06 eV per atom and volumes by 1.7% on average. Its competing phases and elements may have used any of our builds. Put on one zero, their energies agreed within 0.13 meV per atom in nine of ten, but about one magnetic run in fifty ended in another state."}}, "run_times": {"relaxation_and_ground_state": ["The learned potential PET-MAD, first guess at the structure, which DFT may not use (28 atoms): 11 s on 4 vCPUs (Intel Xeon).", "r²SCAN+rVV10 single point, 2 runs (28 atoms, 12 k-points, spin-polarised): 14 s (light settings) and 17 s on 16 vCPUs (AMD EPYC).", "r²SCAN+rVV10 single point, 2 runs (28 atoms, 12 k-points): 22 s (light settings) and 28 s on 4 vCPUs (AMD EPYC).", "r²SCAN+rVV10 relaxation, 2 runs (28 atoms): 19 s (45 k-points, 2 steps) and 30 s (16 k-points, 6 steps) on 16 vCPUs (AMD EPYC).", "r²SCAN+rVV10 single point with band energies, 2 runs (28 atoms, 24 k-points): 16 s (bands at 4 k-points) and 27 s (bands at 28 k-points) on 16 vCPUs (AMD EPYC).", "r²SCAN+rVV10+SOC single point with band energies (28 atoms, 12 k-points, bands at 7 k-points): 44 s on 16 vCPUs (AMD EPYC).", "Together these used 49 vCPU-minutes."]}}